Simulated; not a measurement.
{"formula": "SrCaGaGe", "space_group": "Amm2", "property": "optical response and colour of a metal", "method": {"name": "r²SCAN", "program": "dft", "known_error": "In our tests on 21 metals, its reflectance near 633 nm missed the measured one by 4 percentage points in the median, but by 19 to 28 in copper, TiN and AuAl₂, and in an earlier test by 38 in VN."}, "notes": ["The spectrum is that of independent particles, without local fields or spin–orbit coupling. The free electrons' damping isn't calculated, but taken as 0.1 eV. The transitions between bands are smeared by 0.1 eV, and their lifetimes, which would smooth peaks and dips, are left out.", "A reflectance is a flat surface's at normal incidence, and the colour is that of its mirror reflection in daylight. They and ε are means over polarisations. The film is free-standing and has that mean ε, and the sunlight is AM1.5G. The sphere is far smaller than the wavelength, and a value for a range is a mean over photon energy. The dip is the lowest clear local minimum from 390 to 750 nm, and its place is only rough.", "The lowest plasmon is taken as the first energy at which ε₁ rises through zero with an ε₂ under 2, or under 5 if that zero is sharp. The strongest peak of energy loss can lie far higher. Over 8 eV ε₁ often grazes zero, so the plasmon can be many eV wide, and another zero could have counted. Its energy hasn't been tested against measurement."], "structure": {"cell": {"a": 4.21, "b": 4.576, "c": 11.51}, "sites": [["Sr", "2a", 0, 0, 0], ["Ca", "2b", 0.5, 0, 0.2769], ["Ga", "2a", 0, 0, 0.7118], ["Ge", "2b", 0.5, 0, 0.5778]], "relaxed_in": "r²SCAN", "starting_structure": "a calculated one from the Alexandria database"}, "values": {"unscreened_plasma_energy_of_free_electrons_eV": 2.38, "least_unscreened_plasma_energy_over_polarisations_eV": 0.99, "polarisation_of_plasmon_and_onset": "along b", "lowest_plasmon_eV": 12.17, "interband_onset_eV": 0.31, "reflectance_percent": {"450 nm": 45, "550 nm": 44, "633 nm": 47, "650 nm": 46}, "permittivity_at_633_nm": {"ε1": 8.7, "ε2": 18}, "dip_in_reflectance": {"wavelength_nm": 500, "reflectance_percent": 42}, "interband_ε2": {"0.5 eV": 2.2, "0.75 eV": 4.7, "1 eV": 9.3, "1.25 eV": 8.7, "1.5 eV": 14, "2 eV": 18, "3 eV": 12, "5 eV": 5.4}, "colour_CIELAB": {"L*": 72, "a*": 3, "b*": 0, "C*": 3}, "sunlight_absorbed_by_an_opaque_piece_percent": 56, "daylight_through_a_10_nm_film_percent": 28, "width_of_hyperbolic_range_eV": 0.45, "absorption_of_a_small_sphere_in_water_um2_per_um3": {"400 to 700 nm": 14, "700 to 1350 nm": 5.7}, "mean_interband_ε2_from_800_to_2500_nm": 8.1}, "ground_state": {"method": "r²SCAN", "program": "dft", "energy_above_hull_meV_per_atom": 32, "magnetic_order": "none"}, "notes_on_the_results": {"notes": ["The free electrons' plasma energy is 2.38 eV (1.6 along a, 3.7 along b and 1.0 along c). The plasmon is given for light polarised along b, where the crystal conducts best. That polarisation's ε₁ first rises through zero at 1.28 eV, but with an ε₂ of 5.0 that is too damped to count as a plasmon. The lowest zero that is sharp, or has little loss, is the plasmon at 12.17 eV.", "Up to 8 eV, the mean ε₂ of the transitions between bands has a local peak of 18 at 2.0 eV. For light polarised along b, the ε₂ of the transitions between bands first reaches 1 at 0.31 eV. A clear window, in which it stays under 1 just above the plasmon, is looked for only where the plasmon lies under 5 eV.", "At 633 nm, by axis, ε is 6.3 + 28i along a, 4.0 + 11i along b and 16 + 17i along c. Depending on the polarisation, it reflects 56% along a, 38% along b and 46% along c, a contrast of 18 points.", "Between 0.5 and 5 eV, a small sphere of it in water absorbs with its most prominent peak at 1.23 eV, where its cross-section for each volume is 7.4 μm² per μm³ and ε is −0.93 + 5.6i for the polarisation that absorbs most. By 5 eV that cross-section has risen further, to 78. The sphere's plasmon needs ε₁ near −3.5 and a small ε₂.", "From 0.3 eV, the lowest energy that is looked at, to 0.75 eV the crystal is hyperbolic: ε₁ is negative for one polarisation and positive for another, and in both larger in size than ε₂. The loss matters least at 0.44 eV, where ε is 12 + 3.8i along a, −52 + 17i along b and 12 + 4.4i along c. Its upper end is set by the negative ε₁, and just beyond it ε is −7.8 + 8.4i along b."]}, "run_times": {"this_property": ["r²SCAN single point with independent-particle optics (4 atoms, 576 k-points, 288-point k-mesh for the optics, 65 bands, k·p interpolation between the k-points): 53 s on 4 vCPUs (AMD EPYC)."]}}